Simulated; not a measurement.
{"property": "hyperfine couplings of a paramagnetic defect, as ESR and ENDOR would see them", "host": "bixbyite Y₂O₃", "formula": "Y2O3", "defect": "vanadium (V, which isn't a vacancy) on a site of Y", "symbol": "V_Y", "charge": 1, "spin_S": "1/2", "lies_on": "site 2 of Y's 2 kinds (6 O at a mean 2.28 Å in the crystal)", "method": "Every coupling is calculated by DFT, and not measured, in the plane-wave PAW program VASP 6.6.1 (a patched build), with the tensors as in Szász, Hornos, Marsman and Gali (Phys. Rev. B 88, 075202). Each is under its method's name: the screened hybrid HSE06; DD-PBE0, an unscreened hybrid with a share of 1/ε∞ = 0.267 of exact exchange (with ε∞ from r²SCAN in our DFT code); the meta-GGA r²SCAN; or the GGA PBEsol. With less exact exchange a trapped carrier tends to spread further. The cell has 160 sites, on r²SCAN's lattice from our DFT code, with the Γ point alone, a cutoff of 400 eV and the PAW files O, V_pv and Y_sv. The starting structure and the spin came from an earlier search over sites, shapes and spins, in r²SCAN and HSE06 in our DFT code. HSE06 relaxed it at that spin, aiming at forces under 0.05 eV/Å. Each method was then made self-consistent at that one structure and spin, from HSE06's orbitals. The contact term includes VASP's perturbative term for the core's polarisation at O and V, which VASP finds with a GGA's potential in every method. It leaves out the frozen core's polarisation at Y. The calculation is scalar-relativistic, with no spin–orbit coupling, and so has no g shift and no orbital term. It has no vibrations either. Nuclear spins, moments and abundances are from EasySpin's table, after Stone (IAEA INDC(NDS)-0658 and 0650). For V the quadrupole moment is from Stone's later table (INDC(NDS)-0833).", "lab_check": "For transition-metal guests' own nuclei, the method missed its check against 28 measured couplings: HSE06's median error in a coupling's size was 39%, with 8 within 30%. DD-PBE0's was 39%, r²SCAN's 51% and PBEsol's 48%. Even the 16 d³ and d⁵ ions of V to Fe, which have little orbital moment, were all too small in size in HSE06, by 30 to 57%. The 5 d⁷ and d⁸ ions of Co, Ni and Cu, whose orbital term is left out, were all too large, by 15 to 216%. For nuclei other than transition-metal guests' own, the method passed its check against 73 measured couplings of 45 centres: HSE06's median error in a coupling's size was 7%, with 65 within 30%. DD-PBE0's was 7%, r²SCAN's 10% and PBEsol's 19%. HSE06's median error in 16 measured quadrupole couplings' sizes was 8%, and 58 of 71 centres had the point group of their source's model. Signs weren't checked, and many of the measured values were read from abstracts or from others' tables. Another 8 measured centres have no finished calculation.", "known_error": "In tests in HSE06 on a few centres, the largest coupling of the atom with the most spin changed by up to 7% in a cell twice as large (5 centres, in SiC, AlN, Si₃N₄ and HfO₂), by up to 3% with a higher cutoff and finer grids (9 centres), and by under 1% when relaxed further (10). In the first two of those tests, weaker couplings changed by up to 11% and 6%. All of those were at the Γ point. For five more centres in smaller cells of InGaZnO₄, In₂O₃ and ZnO, three of them at a mean-value point, the higher cutoff and finer grids changed none by over 4%. In narrower gaps the spin reaches further, and the errors are larger: for Se⁺ in Si, in PBEsol, 512 sites on a mesh changed the nearest Si's coupling by about 20%, and a weaker one by over a factor of two. Each PAW file was tested on a few small radicals or free ions, against all-electron X2C in PySCF in the same functional, with the coupling's operator by our own code. Each isotope below has VASP's error in a for the worst test with s-like spin, and for the worst with pure p or d spin, whose a comes from polarisation alone, where there was such a test. Those errors are percentages of the all-electron HSE06 value, and a positive one lies on the side away from zero. With p or d spin, much of r²SCAN's and PBEsol's difference from HSE06 in a is this error in the core's treatment, so b and the atoms' spins compare the functionals more fairly. The field gradients weren't tested in that way. Quadrupole couplings of B, Zn, Ga, Ge and In may be somewhat off. Searching 47 defects again, with three times the random moves, found a state that was over 0.1 eV lower at 5 of their 154 stable charges (3%), all in oxides.", "definitions": "Couplings are for H = S·A·I, with the state's whole spin S, and include the sign of the isotope's magnetic moment. The isotropic part a is the contact term. The axial part b is half of the dipolar principal value of largest size, so an axial tensor has a + 2b along its axis and a − b across it. At g = 2, 28.0 MHz splits a line by 1 mT. Vzz is the electric field gradient's principal value of largest size, and η is |Vxx − Vyy|/|Vzz|. In the methods other than HSE06, b and Vzz are from the principal values whose axes lie nearest to HSE06's. An atom's spin is the net spin, in electrons, of all the space that is nearer to it than to any other atom, so a vacancy's is shared among its neighbours. The parts by angular momentum are those within its PAW sphere, which misses much of a diffuse orbital and can take in some of a neighbour's. Places are in Å from the defect's middle. They and the axes are in the Cartesian frame of the primitive cell below. A small v is a vacancy.", "notes": ["Spin lies in the d shell of V. Except in high-spin d⁵ and octahedral d³, the missing orbital term can change its couplings by up to a factor of three, or even their sign."], "structure_in_HSE06": {"in_words": "One V lies on a 6-fold site of Y, with 6 O at 1.87 to 2.42 Å.", "atoms_as_element_x_y_z_spin": ["V 0.00 0.00 0.00 1.00", "O -0.63 -1.18 -1.30 -0.02", "O -0.63 1.18 1.31 -0.02", "O 1.35 0.93 -1.01 0.02", "O 1.35 -0.93 1.01 0.02", "O -1.38 1.49 -1.30 0.00", "O -1.38 -1.49 1.31 0.00"]}, "spin_on_all_atoms_by_element": {"HSE06": {"O": -0.01, "V": 1.0, "Y": 0.01}, "DD-PBE0": {"O": -0.01, "V": 1.0, "Y": 0.01}, "r²SCAN": {"O": -0.01, "V": 1.0, "Y": 0.01}, "PBEsol": {"O": 0.03, "V": 0.95, "Y": 0.01}}, "isotopes": {"⁵¹V": {"I": "7/2", "γ/2π_MHz/T": 11.213, "Q_barn": -0.052, "natural_abundance_percent": 99.75, "tests_on_radicals": {"with pure d spin": {"all_electron_a_in_HSE06_MHz": -278, "VASP's_error_percent": {"HSE06": 1, "PBEsol": 5}}}}, "¹⁷O": {"I": "5/2", "γ/2π_MHz/T": -5.774, "Q_barn": -0.0256, "natural_abundance_percent": 0.038, "tests_on_radicals": {"with s-like spin": {"all_electron_a_in_HSE06_MHz": -275, "VASP's_error_percent": {"HSE06": 3, "r²SCAN": 15, "PBEsol": 6}}, "with pure p spin": {"all_electron_a_in_HSE06_MHz": -58.8, "VASP's_error_percent": {"HSE06": 5, "r²SCAN": 69, "PBEsol": 19}}, "VASP's_error_in_b_in_HSE06_percent": 2}}, "⁸⁹Y": {"I": "1/2", "γ/2π_MHz/T": -2.095, "natural_abundance_percent": 100.0, "tests_on_radicals": {"with pure d spin": "none", "with s-like spin": {"all_electron_a_in_HSE06_MHz": -782, "VASP's_error_percent": {"HSE06": 3, "r²SCAN": 4, "PBEsol": 3}}, "VASP's_error_in_b_in_HSE06_percent": 8}}}, "about_the_shells": "No symmetry was imposed on the runs. The approximate point group has those of the crystal's operations that keep the nearby atoms within 0.07 Å (0.2 Å in a flexible network, if its bonds match), and the main spins and their couplings within 15%, in HSE06 or on a mesh if one was run. Spins and tensors are averaged over it, since the supercell and its k-point often have less symmetry than the defect. Where they split like nuclei by more than that, the group found is too low. A shell is the nuclei of one element that lie about as far from the defect's middle and whose principal values match within about 5% of the largest, by symmetry or by chance. Its values are their mean, and its place, neighbours and axis are those of one of them. Only the defect's own atoms, those with the most spin and the most strongly coupled are given, and none that lies nearly as close to the defect's image in the next cell. The values are for one frozen structure, whose spin can be gathered on fewer atoms than ESR finds. A real centre that hops or tunnels between like distortions shows their average, and one on another of the host's sites may differ.", "approximate_point_group": "C2", "shells": [{"nucleus": "⁵¹V", "count": 1, "role": "the defect's own and the one with the most spin in HSE06", "place_Å": "0.00 0.00 0.00", "neighbours": "6 O at 1.87 to 2.42 Å", "spin_on_each_atom": {"HSE06": 1.002, "DD-PBE0": 1.002, "r²SCAN": 0.996, "PBEsol": 0.954}, "spin_in_its_sphere_in_HSE06": {"s": 0.007, "p": 0.006, "d": 0.976}, "isotropic_a_MHz": {"HSE06": -130, "DD-PBE0": -132, "PBEsol": -117}, "core's_part_of_a_in_HSE06_MHz": -253, "axial_b_MHz": {"HSE06": -109, "DD-PBE0": -109, "r²SCAN": -99.5, "PBEsol": -98.6}, "principal_values_in_HSE06_MHz": [-347, -60.6, 17.7], "axis_of_b_in_HSE06": "0.00 0.58 0.81", "quadrupole_coupling_eQVzz/h_MHz": {"HSE06": 4.58, "DD-PBE0": 4.63, "r²SCAN": 3.88, "PBEsol": 3.88}, "η_in_HSE06": 0.27}, {"nucleus": "¹⁷O", "count": 2, "place_Å": "1.35 -0.93 1.01", "from_the_nearest_atom_with_the_most_spin_Å": 1.93, "neighbours": "1 V at 1.93 Å and 3 Y at 2.40 to 2.43 Å", "spin_on_each_atom": {"HSE06": 0.017, "DD-PBE0": 0.017, "r²SCAN": 0.021, "PBEsol": 0.024}, "spin_in_its_sphere_in_HSE06": {"p": 0.004}, "isotropic_a_MHz": {"HSE06": 2.65, "DD-PBE0": 2.58, "r²SCAN": -0.43, "PBEsol": 3.6}, "core's_part_of_a_in_HSE06_MHz": 1.08, "axial_b_MHz": {"HSE06": -6.0, "DD-PBE0": -5.97, "r²SCAN": -5.73, "PBEsol": -5.91}, "principal_values_in_HSE06_MHz": [-9.35, 9.26, 8.03], "axis_of_b_in_HSE06": "0.66 0.60 -0.46", "quadrupole_coupling_eQVzz/h_MHz": {"HSE06": 2.91, "DD-PBE0": 2.92, "r²SCAN": 2.83, "PBEsol": 2.64}, "η_in_HSE06": 0.79}, {"nucleus": "¹⁷O", "count": 2, "place_Å": "-0.63 -1.18 -1.30", "from_the_nearest_atom_with_the_most_spin_Å": 1.87, "neighbours": "1 V at 1.87 Å and 3 Y at 2.44 to 2.52 Å", "spin_on_each_atom": {"HSE06": -0.024, "DD-PBE0": -0.023, "r²SCAN": -0.028, "PBEsol": -0.017}, "spin_in_its_sphere_in_HSE06": {"s": -0.001, "p": -0.026}, "isotropic_a_MHz": {"HSE06": 4.82, "DD-PBE0": 4.89, "r²SCAN": 5.56, "PBEsol": 3.3}, "core's_part_of_a_in_HSE06_MHz": -4.16, "axial_b_MHz": {"HSE06": -2.97, "DD-PBE0": -2.97, "r²SCAN": -3.25, "PBEsol": -2.65}, "principal_values_in_HSE06_MHz": [7.88, 7.7, -1.13], "axis_of_b_in_HSE06": "0.95 -0.29 -0.14", "quadrupole_coupling_eQVzz/h_MHz": {"HSE06": -2.36, "DD-PBE0": -2.38, "r²SCAN": -2.21, "PBEsol": -1.9}, "η_in_HSE06": 0.31}, {"nucleus": "⁸⁹Y", "count": 2, "place_Å": "0.22 2.29 -2.63", "from_the_nearest_atom_with_the_most_spin_Å": 3.5, "neighbours": "6 O at 2.23 to 2.40 Å", "spin_on_each_atom": {"HSE06": 0.001, "DD-PBE0": 0.001, "r²SCAN": 0.002, "PBEsol": 0.002}, "spin_in_its_sphere_in_HSE06": {"s": 0.001, "p": 0.001, "d": 0.001}, "isotropic_a_MHz": {"HSE06": -3.12, "DD-PBE0": -3.07, "r²SCAN": -3.54, "PBEsol": -4.14}, "axial_b_MHz": {"HSE06": -0.28, "DD-PBE0": -0.28, "r²SCAN": -0.29, "PBEsol": -0.33}, "principal_values_in_HSE06_MHz": [-3.68, -2.9, -2.78], "axis_of_b_in_HSE06": "0.13 -0.55 0.83"}, {"nucleus": "¹⁷O", "count": 2, "place_Å": "-1.38 1.49 -1.30", "from_the_nearest_atom_with_the_most_spin_Å": 2.41, "neighbours": "3 Y at 2.20 to 2.23 Å and 1 V at 2.41 Å", "spin_on_each_atom": {"HSE06": 0.003, "DD-PBE0": 0.003, "r²SCAN": 0.005, "PBEsol": 0.006}, "spin_in_its_sphere_in_HSE06": {"p": -0.001}, "isotropic_a_MHz": {"HSE06": -0.74, "DD-PBE0": -0.72, "r²SCAN": -1.87, "PBEsol": -0.52}, "core's_part_of_a_in_HSE06_MHz": -0.14, "axial_b_MHz": {"HSE06": -1.31, "DD-PBE0": -1.3, "r²SCAN": -1.32, "PBEsol": -1.46}, "principal_values_in_HSE06_MHz": [-3.36, 1.34, -0.2], "axis_of_b_in_HSE06": "0.98 0.17 -0.13", "quadrupole_coupling_eQVzz/h_MHz": {"HSE06": -1.48, "DD-PBE0": -1.49, "r²SCAN": -1.49, "PBEsol": -1.5}, "η_in_HSE06": 0.89}, {"nucleus": "⁸⁹Y", "count": 2, "place_Å": "-2.39 -0.04 2.63", "from_the_nearest_atom_with_the_most_spin_Å": 3.56, "neighbours": "6 O at 2.21 to 2.52 Å", "spin_on_each_atom": {"HSE06": 0.0, "DD-PBE0": 0.0, "r²SCAN": 0.0, "PBEsol": 0.0}, "isotropic_a_MHz": {"HSE06": -0.83, "DD-PBE0": -0.81, "r²SCAN": -0.99, "PBEsol": -1.24}, "axial_b_MHz": {"HSE06": -0.11, "DD-PBE0": -0.11, "r²SCAN": -0.11, "PBEsol": -0.11}, "principal_values_in_HSE06_MHz": [-1.05, -0.81, -0.61]}, {"nucleus": "⁸⁹Y", "count": 2, "place_Å": "-2.38 2.63 0.29", "from_the_nearest_atom_with_the_most_spin_Å": 3.56, "neighbours": "6 O at 2.20 to 2.49 Å", "spin_on_each_atom": {"HSE06": 0.0, "DD-PBE0": 0.0, "r²SCAN": 0.0, "PBEsol": 0.0}, "isotropic_a_MHz": {"HSE06": -0.45, "DD-PBE0": -0.45, "r²SCAN": -0.43, "PBEsol": -0.58}, "axial_b_MHz": {"HSE06": -0.09, "DD-PBE0": -0.09, "r²SCAN": -0.09, "PBEsol": -0.09}, "principal_values_in_HSE06_MHz": [-0.64, -0.45, -0.27]}], "agreement_between_methods": {"about": "Each is against HSE06. The overlap is 1 − Σ|s − s′|/Σ(|s| + |s′|) over all atoms, and is 1 where their spins are the same. The counts and the mean are over the shells above that have a principal value of 5 MHz or more in HSE06, and the mean is of the changes' sizes, in the principal value whose axis lies nearest to that of HSE06's largest. DD-PBE0 has nearly HSE06's share of exact exchange in this host, so their agreement is little test.", "DD-PBE0": {"overlap_of_the_atoms'_spins": 1.0, "shells_with_the_same_sign_of_a": "3 of 3", "same_strongest_shell": true, "mean_change_in_the_largest_principal_value_percent": 1}, "r²SCAN": {"overlap_of_the_atoms'_spins": 0.98, "shells_with_the_same_sign_of_a": "2 of 3", "same_strongest_shell": true, "mean_change_in_the_largest_principal_value_percent": 16}, "PBEsol": {"overlap_of_the_atoms'_spins": 0.95, "shells_with_the_same_sign_of_a": "3 of 3", "same_strongest_shell": true, "mean_change_in_the_largest_principal_value_percent": 20}}, "host_crystal": {"space_group": "Ia-3", "primitive_cell_Å": ["5.3045 5.3045 5.3045", "5.3045 -5.3045 -5.3045", "-5.3045 5.3045 -5.3045"], "supercell_matrix": [[-1, 1, 0], [0, -1, 1], [1, 2, 1]], "nearest_image_Å": 15}, "run_times": ["a rough start in PBEsol or PBEsol+U, an HSE06 relaxation, and the couplings in HSE06 and then in the three other methods, in VASP (160 atoms): 14,736 s on 32 vCPUs (AMD EPYC)."]}